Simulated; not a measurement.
{"formula": "Sc2GaAs", "space_group": "Cmcm", "property": "plasma frequency and Fermi velocity", "method": {"name": "r²SCAN", "program": "The DFT code and BoltzTraP2 26.3.1", "known_error": "In our tests on 28 metals, its plasma frequencies missed the measured ones by 13% in the median and were mostly too high, most of all in the magnets Fe and FeSn, at 1.7 and 2.6 times the measured."}, "notes": ["BoltzTraP2 interpolated the bands from 585 irreducible k-points. The sums over the Fermi surface are at 300 K, without spin–orbit coupling. The plasma frequency is Drude's, unscreened. All electrons are taken to have one mean free path λ, which isn't calculated. Correlations that make electrons heavier are left out."], "values": {"plasma_frequency_eV": 2.83, "rms_fermi_velocity_1e5_m_per_s": 3.74, "resistivity_times_mean_free_path_1e-16_ohm_m2": 25.6, "lowest_plasma_frequency_eV": 1.5, "highest_plasma_frequency_eV": 3.45, "resistivity_times_mean_free_path_along_best_axis_1e-16_ohm_m2": 17.9, "resistivity_times_mean_free_path_along_worst_axis_1e-16_ohm_m2": 86.6}, "structure": {"cell": {"a": 3.957, "b": 21.218, "c": 3.883}, "sites": [["Sc", "4c", 0, 0.0641, 0.25], ["Sc", "4c", 0, 0.3153, 0.25], ["Ga", "4c", 0, 0.4612, 0.25], ["As", "4c", 0, 0.1879, 0.25]], "relaxed_in": "r²SCAN", "starting_structure": "a calculated one from the Alexandria database"}, "ground_state": {"method": "r²SCAN", "program": "dft", "energy_above_hull_meV_per_atom": 8, "magnetic_order": "none"}, "notes_on_the_results": {"notes": ["The plasma frequency is 3.45 eV along a, 3.14 along c and 1.50 along b, with a root mean square of 2.83. On their own k-mesh, these sums have 0.44 states per eV and atom at the Fermi level.", "The resistivity times λ is 17.9 × 10⁻¹⁶ Ω m² along a, 20.2 along c and 86.6 along b, with a harmonic mean of 25.6."]}, "run_times": {"this_property": ["r²SCAN single point with band energies (8 atoms, 288 k-points, bands at 96 k-points): 23 s on 4 vCPUs (AMD EPYC).", "r²SCAN single point with band energies, 4 runs (8 atoms, 288 k-points): from 11 s (bands at 320 k-points) to 16 s (bands at 585 k-points) on 16 vCPUs (AMD EPYC), summing to 53 s.", "BoltzTraP2, band interpolation and Boltzmann transport, 3 runs (8 atoms, 7 bands): from 4 s (96 irreducible k-points) to 5 s (585 irreducible k-points) on 4 vCPUs (AMD EPYC), summing to 13 s.", "Together these used 17 vCPU-minutes."]}}